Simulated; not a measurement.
{"material": "amorphous Zr₅₆Mg₄₄ oxide", "family": "amorphous high-κ oxides", "design": {"base": "Zr", "second": "Mg", "second_percent": 44, "third": null, "third_percent": 0, "fourth": null, "fourth_percent": 0, "nitrogen": 0}, "nominal_atomic_percent": {"Mg": 17.19, "O": 60.94, "Zr": 21.88}, "method": "One cell of this glass, which learned potentials quenched from the melt and DFT then relaxed. One cell's values scatter about the glass's. Springs kept the hot anions from pairing. So fast a quench leaves more disorder than a real glass has, and the composition may really crystallise or unmix. VASP then calculated the cells in r²SCAN+rVV10 at one k-point, without spin. A cell counts as relaxed if no force is over 0.15 eV/Å. A learned potential proposes how the ions follow a strain or a field, and directions in which it slides are pinned. That can leave one cell's modulus a fifth too high. The moduli are Voigt's averages, an upper bound. Neighbours are counted within 1.32 times the cation's usual distance to its three nearest anions, and their means are over the cations. The mean bond length averages each kind of bond's median. The formation energy is from the elements' crystals and molecules, whose runs had their own cutoff and k-meshes, with no correction. The electrons' responses are plain r²SCAN's. The spectrum is of independent electrons on a finer mesh, with the empty bands raised by HSE06's shift. Tauc's line is fitted where α is 30,000 to 200,000 per cm, and no gap is given where it ends well below the cells' lowest transitions. The index is at 633 nm, from ε∞ in a finite field, with that spectrum's dispersion.", "check_against_measurements": {"summary": "Against measurements on dense films and bulk glasses of oxides and oxynitrides, this method's mean error, and its root-mean-square error in a change, were: density 1% low and 5% (45 cases); Young's modulus 18% low and 21% (29 cases); index 1% high and 3% (34 cases); dielectric constant κ 3% low and 37% (76 cases); Tauc gap 13% low and 23% (31 cases, and 1 with no value). Over amorphous materials of all sorts, they were 1% high and 2% for 50 bond lengths, and 1% high and 13% for 53 coordination numbers. No formation energy or thermal conductivity was compared.", "properties": {"density": {"bar": "met", "least_change_taken_as_resolved": "12%"}, "Young's modulus": {"bar": "missed, with an error in a change of 21% (23% among films), against a bar of 11% and 64% for predicting no change", "least_change_taken_as_resolved": "26%"}, "refractive index": {"bar": "missed, with an error in a change of 4.1% among films, against a bar of 3.5% and 19% for predicting no change", "least_change_taken_as_resolved": "7%"}, "dielectric constant κ": {"bar": "missed, with an error in a change of 37% (45% among films), against a bar of 15% and 90% for predicting no change", "least_change_taken_as_resolved": "57%"}, "Tauc gap": {"bar": "missed, with an error in a change of 23%, against a bar of 9% and 39% for predicting no change", "least_change_taken_as_resolved": "26%"}, "mean bond length": {"bar": "missed, with an error in a change of 2.7% among films, against a bar of 2% and 22% for predicting no change", "least_change_taken_as_resolved": "4%"}, "mean coordination number": {"bar": "missed, with an error in a change of 13% (15% among films), against a bar of 10% and 69% for predicting no change", "least_change_taken_as_resolved": "17%"}}}, "known_limit": "In the comparison with measurements, five of nine films with much La or Zr had a calculated κ of 1.6 to 1.8 times the measured one, though two of LaLuO₃ had a third too little. So a rise in κ that comes from adding either may not be real.", "atoms_in_the_cell": {"Mg": 17, "O": 61, "Zr": 22}, "density_g_per_cm3": 4.557, "youngs_modulus_gpa": 129.743, "mean_coordination": 5.667, "mean_bond_length_angstrom": 2.093, "formation_energy_ev_per_atom": -3.375, "static_dielectric_constant": 18.099, "refractive_index": 1.993, "tauc_gap_ev": 5.379, "bulk_modulus_gpa": 105.518, "shear_modulus_gpa": 50.091, "electronic_dielectric_constant": 3.852, "hse06_gap_between_levels_at_gamma_ev": 5.341, "failures": [], "structure_from_the_learned_potential": {"cubic_cell_side_angstrom": 10.763, "positions_angstrom": {"Mg": [[10.042, 4.2, 3.278], [2.782, 9.742, 8.519], [3.536, 4.069, 3.198], [3.395, 9.386, 2.676], [2.687, 1.038, 6.561], [7.491, 1.033, 0.219], [7.842, 6.588, 3.006], [10.538, 8.78, 2.992], [0.624, 3.167, 8.186], [1.077, 4.035, 5.517], [7.262, 3.757, 5.04], [0.061, 0.042, 9.33], [4.531, 6.881, 8.773], [2.2, 6.568, 4.182], [4.81, 4.078, 0.132], [6.45, 9.088, 3.001], [8.759, 9.185, 1.021]], "O": [[6.571, 10.233, 1.379], [5.195, 4.601, 2.12], [9.514, 2.699, 8.089], [8.532, 2.332, 5.492], [2.319, 8.052, 5.702], [8.179, 5.774, 1.205], [5.773, 8.315, 9.597], [10.536, 0.063, 3.285], [6.259, 7.373, 1.848], [9.535, 10.61, 5.79], [0.239, 7.709, 7.391], [6.026, 2.102, 1.115], [8.912, 2.363, 2.345], [3.996, 0.25, 9.439], [1.118, 6.406, 10.238], [6.919, 2.285, 7.969], [4.018, 10.221, 6.924], [8.272, 8.032, 10.248], [8.325, 4.991, 6.776], [0.158, 5.547, 4.577], [3.926, 7.645, 3.673], [2.824, 7.926, 9.022], [0.751, 1.907, 9.765], [10.433, 7.881, 1.109], [0.355, 2.734, 4.177], [6.921, 10.46, 6.974], [4.936, 7.431, 6.901], [6.67, 4.42, 10.475], [4.425, 2.122, 6.83], [5.691, 4.718, 5.861], [4.685, 6.083, 10.65], [3.457, 2.125, 3.394], [3.813, 0.245, 1.372], [9.144, 10.441, 8.512], [8.215, 6.742, 4.955], [10.551, 4.245, 1.334], [2.896, 4.729, 4.985], [8.507, 8.53, 2.943], [1.263, 10.596, 7.633], [9.332, 5.334, 9.431], [1.985, 0.004, 5.001], [1.548, 9.992, 10.306], [2.625, 5.654, 2.416], [4.784, 10.171, 3.799], [8.085, 4.624, 3.442], [7.452, 10.597, 4.02], [6.311, 8.237, 4.922], [6.61, 5.978, 8.503], [3.319, 5.358, 8.021], [3.748, 8.393, 0.936], [8.447, 2.795, 10.587], [6.563, 0.026, 9.572], [1.296, 1.658, 1.536], [8.169, 7.984, 7.07], [0.502, 5.031, 7.242], [9.413, 0.267, 0.427], [6.47, 2.539, 3.63], [1.623, 8.797, 2.431], [3.404, 2.972, 10.369], [10.279, 8.242, 4.929], [1.971, 2.844, 6.797]], "Zr": [[1.586, 6.485, 8.296], [2.604, 1.328, 10.747], [9.88, 6.329, 6.155], [7.953, 4.04, 8.761], [8.258, 8.976, 5.133], [0.793, 9.385, 6.052], [5.104, 9.832, 0.066], [5.232, 1.216, 2.852], [3.86, 4.06, 6.6], [6.775, 6.537, 10.58], [1.449, 1.268, 3.501], [5.455, 0.762, 7.885], [8.565, 1.206, 7.185], [6.689, 6.449, 6.438], [1.665, 8.252, 0.462], [8.914, 1.121, 3.962], [10.049, 5.915, 0.379], [7.246, 3.676, 1.781], [4.348, 8.734, 5.479], [10.187, 2.185, 0.646], [4.335, 6.555, 1.895], [7.65, 9.126, 8.663]]}}, "structure_relaxed_by_dft": {"cubic_cell_side_angstrom": 10.736, "positions_angstrom": {"Mg": [[10.013, 4.204, 3.263], [2.785, 9.722, 8.515], [3.539, 4.078, 3.202], [3.364, 9.363, 2.688], [2.69, 1.025, 6.536], [7.49, 1.03, 0.218], [7.822, 6.568, 3.003], [10.516, 8.738, 2.981], [0.639, 3.146, 8.156], [1.047, 4.035, 5.493], [7.254, 3.755, 5.053], [0.055, 0.022, 9.349], [4.527, 6.867, 8.752], [2.159, 6.591, 4.125], [4.759, 4.098, 0.116], [6.437, 9.07, 3.003], [8.703, 9.185, 1.028]], "O": [[6.617, 10.164, 1.347], [5.186, 4.594, 2.106], [9.501, 2.693, 8.063], [8.511, 2.308, 5.47], [2.309, 8.004, 5.727], [8.14, 5.743, 1.21], [5.767, 8.304, 9.583], [10.569, 0.038, 3.249], [6.254, 7.357, 1.859], [9.552, 10.587, 5.765], [0.226, 7.706, 7.387], [6.026, 2.061, 1.137], [8.871, 2.337, 2.331], [3.998, 0.249, 9.428], [1.105, 6.373, 10.194], [6.904, 2.287, 7.928], [4.014, 10.204, 6.922], [8.262, 7.996, 10.223], [8.272, 4.96, 6.735], [0.122, 5.54, 4.561], [3.936, 7.623, 3.682], [2.817, 7.91, 9.038], [0.756, 1.899, 9.741], [10.4, 7.893, 1.076], [0.308, 2.71, 4.173], [6.93, 10.415, 6.935], [4.934, 7.45, 6.905], [6.629, 4.395, 10.436], [4.414, 2.12, 6.821], [5.648, 4.725, 5.813], [4.662, 6.088, 10.628], [3.452, 2.139, 3.421], [3.8, 0.248, 1.404], [9.145, 10.381, 8.469], [8.172, 6.725, 4.935], [10.499, 4.253, 1.314], [2.854, 4.743, 4.957], [8.488, 8.506, 2.95], [1.27, 10.575, 7.631], [9.253, 5.363, 9.391], [2.017, 10.705, 4.969], [1.569, 9.973, 10.331], [2.624, 5.637, 2.383], [4.777, 10.143, 3.8], [8.073, 4.607, 3.439], [7.451, 10.599, 3.998], [6.293, 8.234, 4.919], [6.566, 5.966, 8.473], [3.325, 5.349, 7.983], [3.751, 8.398, 0.949], [8.42, 2.785, 10.544], [6.57, 0.032, 9.536], [1.304, 1.702, 1.548], [8.177, 7.934, 7.053], [0.488, 5.019, 7.232], [9.409, 0.273, 0.411], [6.402, 2.586, 3.659], [1.639, 8.585, 2.487], [3.404, 2.955, 10.285], [10.247, 8.212, 4.927], [1.954, 2.825, 6.74]], "Zr": [[1.598, 6.482, 8.246], [2.595, 1.319, 10.733], [9.825, 6.322, 6.156], [7.916, 4.017, 8.727], [8.228, 8.957, 5.127], [0.777, 9.366, 6.05], [5.106, 9.819, 0.077], [5.233, 1.221, 2.885], [3.834, 4.05, 6.558], [6.755, 6.509, 10.54], [1.474, 1.288, 3.506], [5.451, 0.755, 7.856], [8.562, 1.195, 7.162], [6.648, 6.437, 6.407], [1.68, 8.188, 0.455], [8.958, 1.113, 3.945], [10.0, 5.94, 0.354], [7.206, 3.677, 1.789], [4.318, 8.719, 5.467], [10.167, 2.21, 0.637], [4.338, 6.556, 1.904], [7.638, 9.087, 8.635]]}}, "run_times": ["melt and quench on the learned potential PET-MAD-S 1.6 (with VASP's single points, to correct its pressure), 6 runs (100 to 102 atoms): 5,634 to 13,829 s each on 4 vCPUs (AMD EPYC).", "r²SCAN+rVV10 relaxation in VASP, 6 runs (100 to 102 atoms): 382 to 948 s each on 16 vCPUs (AMD EPYC, Intel Xeon).", "r²SCAN response to a field in VASP, 4 runs (100 to 102 atoms): 1,739 to 2,949 s each on 16 vCPUs (AMD EPYC).", "r²SCAN+rVV10 force constants in VASP, 4 runs (100 to 102 atoms): 580 to 660 s each on 16 vCPUs (AMD EPYC).", "r²SCAN+rVV10 elastic constants in VASP, 6 runs (100 to 102 atoms): 754 to 1,107 s each on 16 vCPUs (AMD EPYC, Intel Xeon).", "HSE06 levels in VASP, 4 runs (100 to 102 atoms): 189 to 329 s each on 16 vCPUs (AMD EPYC).", "r²SCAN optical spectrum in VASP, 4 runs (100 to 102 atoms): 720 to 873 s each on 16 vCPUs (AMD EPYC)."]}